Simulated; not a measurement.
{"formula": "CsZn2PuBr8", "space_group": "R-3", "property": "Bader charges", "method": {"name": "r²SCAN+U (U = 1 eV on Pu), with Bader's analysis of the density", "program": "our DFT code", "known_error": "In our tests on over 100 crystals, our DFT code's and VASP's mean charges of an element differed by 0.01 e in the median, and by about 0.3 e at most, in perchlorates, where our DFT code's match a calculation with all the electrons."}, "notes": ["A Bader charge is not an oxidation state: in a salt it's usually smaller, and in an alloy it also counts how the atoms share the space.", "Our own script averages the atoms' charges, and gives any maximum of the density on a bond between two like atoms of a non-metal or metalloid to those atoms.", "The values leave out spin–orbit coupling.", "The remaining notes are on the crystal's structure and ground state.", "With spin–orbit coupling a gap in r²SCAN+U is usually too narrow, so it needn't be nearer the real one than the gap without.", "r²SCAN+U can choose the wrong magnetic order, or give one to a crystal that really has none."], "caution": "The crystal's structure or ground state is in some doubt; see the notes after the results.", "values": {"mean_charges_e": {"Cs": 0.89, "Zn": 1.03, "Pu": 1.98, "Br": -0.62}, "mean_basin_volumes_Å3": {"Cs": 42.0, "Zn": 14.0, "Pu": 21.8, "Br": 39.7}}, "structure": {"cell": {"a": 6.867, "c": 30.2}, "sites": [["Cs", "3a", 0, 0, 0], ["Zn", "6c", 0, 0, 0.2519], ["Pu", "3b", 0, 0, 0.5], ["Br", "6c", 0, 0, 0.3288], ["Br", "18f", -0.0056, 0.3219, 0.1105]], "relaxed_in": "r²SCAN+U (U = 1 eV on Pu)", "starting_structure": "a calculated one from the Alexandria database"}, "ground_state": {"method": "r²SCAN+U", "program": "our DFT code", "energy_above_hull_meV_per_atom": 36, "magnetic_order": "ferromagnetic", "kind_of_order_is_decided_in_this_method": false}, "notes_on_the_results": {"notes": ["The remaining notes are on the crystal's structure and ground state.", "The ground state's moments on plutonium are the spins alone, without the orbital moments that spin–orbit coupling brings. The real moments on plutonium, and their order, may be quite different, or they may vanish.", "The magnetic order is undecided, since the lowest states are too close to rank with confidence.", "An order of the f orbitals strains the crystal by up to 0.4%, which is averaged out in the structure that is given."]}, "run_times": {"this_property": ["Our DFT code, r²SCAN+U single point with Bader charges (12 atoms, 120 k-points, spin-polarised): 1.9 min on 16 vCPUs (Intel Xeon)."]}}